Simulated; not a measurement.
{"formula": "CaPt2", "space_group": "P6_3/mmc", "property": "dilute substitutional solute", "of": {"solute": "Si"}, "method": {"name": "r²SCAN supercell, relaxed in a fixed cell and corrected for its strain", "program": "dft", "known_error": "In pure non-magnetic metals, plain r²SCAN missed 22 measured heats of solution by 0.13 eV on average and up to 0.5, 32 changes of volume by 0.6 Å³ and up to 3.8, with transition metals' the worst, and 18 bindings with a vacancy by 0.07 eV and up to 0.2, and all three heats at saturation were 0.3 to 0.7 eV too high; no compound was checked."}, "notes": ["One atom of Si took the place of one of Pt or Ca in a supercell of 48 atoms that repeats every 10.4 Å, and the atoms were relaxed in the fixed cell. Each of three unlike sites was calculated.", "An element's sites are numbered in the order in which the structure lists them.", "The values leave out spin–orbit coupling.", "The remaining notes are on the crystal's structure and ground state.", "A real form can lie above another if it is made at high pressure or temperature. DFT can also misrank two forms, as r²SCAN puts rutile above anatase, and hcp Co above bcc."], "structure": {"cell": {"a": 5.396, "c": 8.921}, "sites": [["Ca", "4f", "1/3", "2/3", 0.0651], ["Pt", "2a", 0, 0, 0], ["Pt", "6h", 0.8312, 0.6624, 0.25]], "relaxed_in": "r²SCAN", "starting_structure": "a calculated one from the Materials Project"}, "values": {"replaces": "Pt", "site": ["Pt", "6h", 0.8312, 0.6624, 0.25], "heat_of_solution_from_its_element_eV": -1.18, "chemical_potential_of_the_replaced_atom_for_that_heat_from_its_element_eV": -0.75, "heat_of_solution_at_saturation_eV": 0.27, "change_of_volume_Å3_per_solute_atom": -3.7}, "ground_state": {"method": "r²SCAN", "program": "dft", "energy_above_hull_meV_per_atom": 62, "magnetic_order": "none"}, "notes_on_the_results": {"notes": ["Its heat of solution on Pt2 is −1.18 eV, counted from Si (space group Fd-3m), so dissolving it gives off heat. That is for the growth of the host that favours the solute most, with a chemical potential, counted from the element at 0 K, of −0.75 eV for Pt, in equilibrium with solid Ca₂Pt₃ from Alexandria. The heat would be −1.16 eV on Pt1 and 0.41 eV on Ca, in the growth that favours each. So those differences needn't be site preferences. The Si prefers the site of Pt2 to that of Ca by 2.26 eV where the host is grown poorest in Pt, and the site of Pt2 to that of Ca by 1.25 eV where it is poorest in Ca. At saturation the heat on Pt2 is 0.27 eV, with chemical potentials, counted from the elements at 0 K, of −1.45 eV for Si and −0.75 eV for Pt, in equilibrium with solid Ca₂Pt₃ from Alexandria and solid CaPt₃Si (structure by analogy). That heat depends on how stable solid Ca₂Pt₃ and solid CaPt₃Si really are, for which only a predicted structure was used. The higher the heat at saturation, the less dissolves.", "With the Si on Pt2, relaxing moves the nearest atoms: 6 Pt by between 0.23 Å inwards and 0.01 Å outwards; 4 Ca by 0.08 Å outwards. The Si ends 0.07 Å off the site, and as nearest neighbours has 6 Pt at 2.48 to 2.68 Å and 4 Ca at 3.24 Å. By the cell's stress and the host's bulk modulus, each atom of Si would shrink the crystal by 3.7 Å³, or 20% of a mean atom's volume. This state has no moments, and no run started with one on the solute.", "On Pt1 the Si would change the volume by −3.6 Å³, and has 6 Pt at 2.50 Å and 6 Ca at 3.26 Å. On Ca it would change the volume by +1.5 Å³, ends 1.05 Å off the site, and has 3 Pt at 2.38 Å.", "No site between the atoms was calculated. Each cell was relaxed again after the Si had been pushed 0.3 Å off its place, so that no symmetry could hold it. That gained no more than 0.02 eV. A lower form may still have been missed. Zero-point motion and the entropy of vibrations are left out.", "The remaining notes are on the crystal's structure and ground state.", "The crystal lies 62 meV per atom above another structure of this formula, one from the Materials Project in space group Fd-3m."]}, "run_times": {"this_property": ["Choice of a supercell: 2 s on 16 vCPUs (AMD EPYC).", "r²SCAN single point, 3 runs (12 atoms, 756 k-points): 55 s to 1.8 min each on 4 vCPUs (Intel Xeon), summing to 3.6 min.", "r²SCAN single point, 6 runs (48 atoms): from 23 s to 1.9 min (both of those: 3×3×3 k-mesh, spin-polarised) on 16 vCPUs, summing to 6.2 min.", "r²SCAN relaxation in a fixed cell, 9 runs (48 atoms, 3×3×3 k-mesh): from 43 s (4 steps) to 2.3 min (6 steps) on 16 vCPUs, summing to 11 min.", "Together these used 4.8 vCPU-hours.", "Its runs, timed or not, include those on the perfect crystal, but not any shared ones behind its elements' energies and its competing phases."]}}